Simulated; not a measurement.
{"formula": "HgCl", "space_group": "I4/mmm", "property": "the electronic and static permittivities, Born charges and optical vibrations at Γ", "method": {"name": "the dielectric response, starting from the crystal as relaxed in LDA", "program": "our DFT code", "run_in": "LDA", "as_run": ["Our DFT code calculated the response to a field and the vibrations at Γ by perturbation theory in LDA, for the relaxed crystal. The k-mesh may be coarse for the vibrations. It wasn't refined further, since a small error in their forces would change the static permittivity by under 4%."], "by_quantity": ["birefringence: LDA, of the electrons alone, at long wavelengths; in size", "refractive index: LDA, of the electrons alone, at long wavelengths"], "in_general": "Perturbation theory gives the electronic permittivity and, except in most magnets, the Born charges. Where it can't take the ground state's functional, another stands in. Harmonic vibrations give the ions' part. Against measurements, r²SCAN's electronic permittivity was typically 5% off (HSE06's 2%), at worst 31% high or 66% low, and the top frequency 3%. Across 120 crystals, r²SCAN's static permittivity was typically 4% off below 20, and 21% above. Our DFT code gives the electrons' response and force constants. A repeat uses VASP. Our own scripts take slopes where runs give only forces or Berry phases, impose symmetry and sum rules, find the modes, and apply Gonze and Lee's formulas."}, "notes": ["Our DFT code calculated the response to a field and the vibrations at Γ by perturbation theory in LDA, for the relaxed crystal. The k-mesh may be coarse for the vibrations. It wasn't refined further, since a small error in their forces would change the static permittivity by under 4%."], "structure": {"cell": {"a": 4.287, "c": 10.853}, "sites": [["Hg", "4e", 0, 0, 0.1169], ["Cl", "4e", 0, 0, 0.3403]], "relaxed_in": "LDA", "starting_structure": "a measured one from the Crystallography Open Database"}, "values": {"electronic_permittivity": 5.79, "static_permittivity": 15.4, "refractive_index": 2.407, "birefringence": 0.582, "lowest_optical_vibration_at_Γ_in_cm⁻¹": 39, "highest_vibration_at_Γ_without_the_longitudinal_shift_in_cm⁻¹": 269, "highest_vibration_at_Γ_with_the_longitudinal_shift_in_cm⁻¹": 277}, "notes_on_the_results": {"notes": ["Electronic permittivity ε∞, with the ions held: 4.83 in the plane of a and b and 7.72 along c, with a mean of 5.79. Well below the gap and above the vibrations, the mean gives a refractive index of 2.407, and the birefringence is 0.582, with the higher index for a field along c.", "Born charges in e, as means over directions: Hg +1.77 (principal values +1.48, +1.48 and +2.36), Cl −1.77 (principal values −2.36, −1.48 and −1.48).", "Static permittivity, with the ions free and the cell held: 17.5 in the plane of a and b and 11.1 along c, with a mean of 15.4. Of the 9.57 that the ions add to the mean, 8.43 comes from the vibration at 75 cm⁻¹ (kinetic energy 85% Cl and 15% Hg) and 1.14 from that at 231 cm⁻¹ (85% Cl and 15% Hg). The polar vibrations' mean frequency, weighted by what each adds and taken over inverse squares, is 80 cm⁻¹.", "Optical vibrations at Γ, without the longitudinal shift, in cm⁻¹: 39 (×2), 75* (×2), 146 (×2), 162, 231*, 269. Those marked * are infrared-active. The lowest one's kinetic energy is 100% Hg, and the highest one's 70% Cl and 30% Hg. With the field that a long polar wave brings, the highest frequency in any direction is 277 cm⁻¹, and that vibration's kinetic energy is 85% Cl and 15% Hg."]}, "run_times": {"this_calculation": ["Our DFT code, LDA DFPT Γ-point phonons, permittivity and Born charges with their ground state (4 atoms, 128 k-points, 128-point k-mesh for the field's response in a reduced basis): 48 s on 4 vCPUs (AMD EPYC)."]}}